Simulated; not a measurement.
{"formula": "K2MgHfS4", "space_group": "P2/m", "property": "relaxed structure and formation energy", "method": {"name": "r²SCAN", "program": "dft", "known_error": "On compounds other than oxides and halides in our tests, it missed measured formation enthalpies by 0.06 eV per atom and volumes by 1.6% on average. Its competing phases and elements may have used any of our builds. Put on one zero, their energies agreed within 0.13 meV per atom in nine of ten, but about one magnetic run in fifty ended in another state."}, "notes": ["A learned potential took the relaxation's first steps, and DFT finished it. No distortion of lower symmetry was looked for, except any that an order of spins or orbitals brings, so the crystal may be unstable against one.", "The values with spin–orbit coupling rest on a further run, with no atom moved. All the others leave it out.", "The hull is built from a list of measured and predicted phases of these elements, in the same method. Most of those were relaxed by a learned potential and then loosely by DFT, which in a few left the potential's cell as it was.", "In our tests the cohesive energies of 22 transition metals missed by 0.4 eV per atom on average, and a compound carries its elements' errors in proportion.", "A label such as K1 counts that element's sites, in the structure's order.", "The formation energy is relative to bcc K, hcp Mg, hcp Hf and orthorhombic S₈.", "Our list of phases has no other structure of this formula, so none was compared.", "The gap in r²SCAN is typically 20 to 30% too narrow, by our tests."], "structure": {"cell": {"a": 6.628, "b": 3.811, "c": 7.573, "beta": 107.04}, "sites": [["K", "1a", 0, 0, 0], ["K", "1e", 0.5, 0.5, 0], ["Mg", "1f", 0, 0.5, 0.5], ["Hf", "1g", 0.5, 0, 0.5], ["S", "2m", 0.2396, 0, 0.6891], ["S", "2n", 0.2776, 0.5, 0.3048]], "relaxed_in": "r²SCAN", "before_relaxation": {"source": "a calculated one from the Alexandria database", "space_group": "P2/m", "cell": {"a": 6.672, "b": 3.825, "c": 7.617, "beta": 107.07}, "sites": [["K", "1a", 0, 0, 0], ["K", "1e", 0.5, 0.5, 0], ["Mg", "1f", 0, 0.5, 0.5], ["Hf", "1g", 0.5, 0, 0.5], ["S", "2m", 0.2398, 0, 0.6881], ["S", "2n", 0.2789, 0.5, 0.3055]]}}, "values": {"formation_energy_eV_per_atom": -1.713, "energy_above_hull_meV_per_atom": 0, "cohesive_energy_eV_per_atom": 4.41, "band_gap_eV": 1.77, "gap_is_direct": true, "least_direct_gap_eV": 1.77, "density_g_per_cm3": 3.71, "volume_Å3_per_atom": 22.87, "magnetic_order": "none", "formation_energy_with_spin_orbit_eV_per_atom": -1.712, "band_gap_with_spin_orbit_eV": 1.74, "least_direct_gap_with_spin_orbit_eV": 1.74, "dimensions_of_bonding": 3, "is_polar": false, "nearest_neighbours_Å": {"Hf–S": 2.55, "Mg–S": 2.62, "K–S": 3.08}, "neighbours": {"K1": "6 S (4 at 3.14 and 2 at 3.20 Å) [KS₆ octahedron, angles 75 to 105°]", "K2": "6 S (2 at 3.08 and 4 at 3.13 Å)", "Mg": "6 S (4 at 2.62 and 2 at 2.68 Å) [MgS₆ octahedron, angles 84 to 96°]", "Hf": "6 S (2 at 2.55 and 4 at 2.59 Å) [HfS₆ octahedron, angles 85 to 95°]", "S1": "1 Hf at 2.55 Å, 2 Mg at 2.62 Å and 3 K (2 at 3.13 and 1 at 3.20 Å)", "S2": "2 Hf at 2.59 Å, 1 Mg at 2.68 Å and 3 K (1 at 3.08 and 2 at 3.14 Å)"}, "shortest_distances_of_other_pairs_Å": {"K–K": 3.81, "Mg–Mg": 3.81, "Hf–Hf": 3.81, "Mg–Hf": 3.82}, "lowest_mixture_of_other_formulas": [{"formula": "K2HfS3", "space_group": "P6_3/mcm", "share_of_atoms": 0.75, "formation_energy_eV_per_atom": -1.723, "structure_is_by_analogy": true}, {"formula": "MgS", "space_group": "Fm-3m", "share_of_atoms": 0.25, "formation_energy_eV_per_atom": -1.677, "structure_is_from": "the Materials Project"}], "energy_above_that_mixture_meV_per_atom": -2}, "notes_on_the_results": {"notes": ["Through its 6 S, Mg shares edges with 2 Mg and 4 Hf. Through its 6 S, Hf shares edges with 4 Mg and 2 Hf. That count leaves out K.", "The relaxed crystal is itself among the listed phases, one from Alexandria.", "No moments survive from a start with parallel spins.", "The band gap is direct, at Γ."]}, "run_times": {"relaxation_and_ground_state": ["The learned potential PET-MAD, first guess at the structure, which DFT may not use (8 atoms): 20 s on 4 vCPUs (AMD EPYC).", "r²SCAN single point, 3 runs (8 atoms): from 6 s (32 k-points) to 16 s (210 k-points) on 4 vCPUs, summing to 31 s.", "r²SCAN relaxation (8 atoms, 50 k-points, 5 steps): 13 s on 4 vCPUs (Intel Xeon).", "r²SCAN single point with band energies, 2 runs (8 atoms, 50 k-points): 7 s (bands at 16 k-points) and 17 s (bands at 120 k-points) on 4 vCPUs.", "r²SCAN+SOC single point with band energies (8 atoms, 32 k-points, bands at 13 k-points): 8 s on 16 vCPUs (AMD EPYC).", "Together these used 8.0 vCPU-minutes."]}}